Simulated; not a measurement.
{"formula": "AcMg2In2", "space_group": "I4/mmm", "property": "optical response and colour of a metal", "method": {"name": "r²SCAN", "program": "dft", "known_error": "In our tests on 21 metals, its reflectance near 633 nm missed the measured one by 4 percentage points in the median, but by 19 to 28 in copper, TiN and AuAl₂, and in an earlier test by 38 in VN."}, "notes": ["The spectrum is that of independent particles, without local fields or spin–orbit coupling. The free electrons' damping isn't calculated, but taken as 0.1 eV. The transitions between bands are smeared by 0.1 eV, and their lifetimes, which would smooth peaks and dips, are left out.", "A reflectance is a flat surface's at normal incidence, and the colour is that of its mirror reflection in daylight. They and ε are means over polarisations. The film is free-standing and has that mean ε, and the sunlight is AM1.5G. The sphere is far smaller than the wavelength, and a value for a range is a mean over photon energy. The dip is the lowest clear local minimum from 390 to 750 nm, and its place is only rough.", "The lowest plasmon is taken as the first energy at which ε₁ rises through zero with an ε₂ under 2, or under 5 if that zero is sharp. The strongest peak of energy loss can lie far higher. Over 8 eV ε₁ often grazes zero, so the plasmon can be many eV wide, and another zero could have counted. Its energy hasn't been tested against measurement."], "caution": "The crystal's structure or ground state is in some doubt; see the notes after the results.", "values": {"unscreened_plasma_energy_of_free_electrons_eV": 3.72, "least_unscreened_plasma_energy_over_polarisations_eV": 3.09, "polarisation_of_plasmon_and_onset": "across c", "lowest_plasmon_eV": 11.38, "interband_onset_eV": null, "reflectance_percent": {"450 nm": 52, "550 nm": 55, "633 nm": 57, "650 nm": 58}, "permittivity_at_633_nm": {"ε1": -2.7, "ε2": 20}, "dip_in_reflectance": {"wavelength_nm": 480, "reflectance_percent": 51}, "interband_ε2": {"0.5 eV": 36, "0.75 eV": 43, "1 eV": 34, "1.25 eV": 34, "1.5 eV": 24, "2 eV": 20, "3 eV": 16, "5 eV": 3.9}, "plasmonic_quality_−ε1/ε2_at_633_nm": 0.13, "colour_CIELAB": {"L*": 79, "a*": 1, "b*": 3, "C*": 3}, "sunlight_absorbed_by_an_opaque_piece_percent": 41, "daylight_through_a_10_nm_film_percent": 25, "width_of_hyperbolic_range_eV": 0.0, "absorption_of_a_small_sphere_in_water_um2_per_um3": {"400 to 700 nm": 15, "700 to 1350 nm": 5.1}, "mean_interband_ε2_from_800_to_2500_nm": 35}, "structure": {"cell": {"a": 4.722, "c": 12.548}, "sites": [["Ac", "2a", 0, 0, 0], ["Mg", "4d", 0, 0.5, 0.25], ["In", "4e", 0, 0, 0.3873]], "relaxed_in": "r²SCAN", "starting_structure": "a guess, made by putting other elements into another crystal's structure, and relaxing or resizing it with learned potentials"}, "ground_state": {"method": "r²SCAN", "program": "dft", "energy_above_hull_meV_per_atom": 0, "magnetic_order": "none"}, "notes_on_the_results": {"notes": ["The free electrons' plasma energy is 3.72 eV (4.0 across c and 3.1 along c). The plasmon is given for light polarised across c, where the crystal conducts best. That polarisation's ε₁ first rises through zero at 0.59 eV, but with an ε₂ of 43 that is too damped to count as a plasmon. The lowest zero that is sharp, or has little loss, is the plasmon at 11.38 eV.", "Up to 8 eV, the mean ε₂ of the transitions between bands has a local peak of 44 at 0.7 eV. For light polarised across c, the ε₂ of the transitions between bands is already over 1 at 0.3 eV, the lowest energy that is looked at, so no onset is given. A clear window, in which it stays under 1 just above the plasmon, is looked for only where the plasmon lies under 5 eV.", "At 633 nm, depending on the polarisation, it reflects 56% across c and 59% along c, a contrast of 3 points.", "The absorption of a small sphere of it in water has no strong, clear peak between 0.5 and 5 eV, but rises to 113 μm² per μm³ by 5 eV. The sphere's plasmon needs ε₁ near −3.5 and a small ε₂.", "From 1.63 eV to 1.95 eV, ε₁ is negative for one polarisation and positive for another, and that is the widest of several such stretches. But to count as hyperbolic it has to be larger in size than ε₂ in both, and no such range is 0.05 eV wide. Within that stretch it comes nearest at 1.84 eV, where ε is −5.6 + 20i across c and 2.3 + 25i along c.", "The remaining notes are on the crystal's structure and ground state.", "Learned potentials relaxed some other structures of this formula and put them higher, and DFT didn't calculate them, so one may still be lower."]}, "run_times": {"this_property": ["r²SCAN single point with independent-particle optics (5 atoms, 512 k-points, 51 empty bands, k·p interpolation between the k-points): 2.7 min on 4 vCPUs (AMD EPYC)."]}}